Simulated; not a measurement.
{"formula": "V6MoAl", "space_group": "Amm2", "property": "electric field gradients and quadrupole couplings", "method": {"name": "r²SCAN", "program": "dft", "known_error": "In our tests on 74 crystals, 83 quadrupole couplings of various elements lay typically 10% from the measured ones, and within 25% four times in five, though small ones can be far off."}, "notes": ["The gradients are for atoms at rest. Vzz is the tensor's principal value of largest size. A coupling is the size of eQVzz/h, for the isotope's tabulated quadrupole moment Q (Stone, IAEA, INDC(NDS)-0833, 2021). A site's number counts its element's sites in the structure's order."], "caution": "Some of these results are doubtful; see the notes after them.", "structure": {"cell": {"a": 4.213, "b": 6.076, "c": 8.563}, "sites": [["V", "2a", 0, 0, 0], ["V", "2b", 0.5, 0, 0.2548], ["V", "4d", 0, 0.2279, 0.2573], ["V", "4e", 0.5, 0.2494, 0.0078], ["Mo", "2a", 0, 0, 0.517], ["Al", "2b", 0.5, 0, 0.7596]], "relaxed_in": "r²SCAN", "starting_structure": "a calculated one from the Open Quantum Materials Database"}, "values": {"sites": {"V1": {"Vzz_1e21_V_per_m2": -1.18, "asymmetry": 0.84, "isotope": "51V", "quadrupole_coupling_size_MHz": 1.48, "highest_NQR_line_MHz": 0.294}, "V2": {"Vzz_1e21_V_per_m2": 3.44, "asymmetry": 0.25, "isotope": "51V", "quadrupole_coupling_size_MHz": 4.33, "highest_NQR_line_MHz": 0.922}, "V3": {"Vzz_1e21_V_per_m2": -1.53, "asymmetry": 0.3, "isotope": "51V", "quadrupole_coupling_size_MHz": 1.93, "highest_NQR_line_MHz": 0.409}, "V4": {"Vzz_1e21_V_per_m2": 1.53, "asymmetry": 0.82, "isotope": "51V", "quadrupole_coupling_size_MHz": 1.93, "highest_NQR_line_MHz": 0.383}, "Mo": {"Vzz_1e21_V_per_m2": -3.87, "asymmetry": 0.66, "isotope": "95Mo", "quadrupole_coupling_size_MHz": 2.06, "highest_NQR_line_MHz": 0.576}, "Al": {"Vzz_1e21_V_per_m2": -0.68, "asymmetry": 0.4, "Vzz_axis": "along c", "isotope": "27Al", "quadrupole_coupling_size_MHz": 2.42, "highest_NQR_line_MHz": 0.704}}}, "ground_state": {"method": "r²SCAN", "program": "dft", "energy_above_hull_meV_per_atom": 49, "magnetic_order": "none"}, "notes_on_the_results": {"notes": ["By Löwdin's projections, Al's p orbital along the axis of Vzz holds 0.95 electrons, and the two across it 0.94 each on average. These counts move charge from anions to cations, so they compare only between sites with like neighbours, and to about 0.03 electron. In our tests an imbalance of under 0.2 electron followed the gradient poorly.", "At V1, V2, V3, V4 and Mo, a coarser mesh of k-points may change the gradient by up to a quarter, or by 0.04 × 10²¹ V/m² where it is small.", "Where the asymmetry is near 1, Vzz's sign and axis say little."]}, "run_times": {"this_property": ["r²SCAN single point with electric field gradients, 2 runs (8 atoms): 22 s (1,728 k-points) and 40 s (3,840 k-points) on 16 vCPUs (AMD EPYC).", "r²SCAN single point (8 atoms, 768 k-points): 47 s on 4 vCPUs (AMD EPYC).", "Together these used 20 vCPU-minutes."]}}